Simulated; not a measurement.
{"material": "amorphous SiO₂/largely crystalline HfO₂ with an oxide layer of 50% Ba and 50% Yb", "family": "dipole layers between amorphous silica and largely crystalline hafnia", "design": {"dopant": "Ba", "codopant": "Yb", "share": 50}, "added_cations_1e14_per_cm2": {"Ba": 3.63, "Yb": 3.63}, "method": "Learned potentials made this structure. NEP89 quenched the two films, and PET-MAD relaxed them, and then, with every mass set to 25 u, melted the middle of the stack at 5000 K, held it at 3200 K for 4.5 ps, cooled it to 1400 K in 9 ps and then to 100 K, and relaxed it. r²SCAN in VASP at 420 eV (PAW, Γ point, dipole correction) then relaxed it for up to 12 steps, towards 0.12 eV/Å. Atoms tagged 0 stayed where the potentials put them, and those tagged 2 moved as one body. A threshold shift is the vacuum step of a blank, which is the same stack with a layer of HfO₂, less this stack's. The learned potential is poor for open 4f shells, so it melted Lu in place of Yb, and only the DFT relaxation tells the two apart. There Yb is trivalent, with its 4f electrons held in the core, so their levels are left out of the gap. Our DFT code has no PAW file of Eu, Gd or Yb with 4f in the core, so VASP calculated these cells. The undoped ones are our DFT code's.", "check_against_measurements": "This method missed its check: for six elements, differences between mean shifts were 0.32 V off, where 0.25 was allowed and predicting no change gives 0.44. That supports a large change's direction, and not its size. The other quantities are unchecked. No measured shift was compared for Ba. No measured shift was compared for Yb.", "limits": "There is no silicon channel, gate metal or fixed charge, and the layer was put at the interface by hand. The potentials have no explicit long-range electrostatics. PET-MAD's energies favour large dipoles more than r²SCAN's do, so it probably exaggerates differences between layers. The slab's free faces can set its gap. The melt's height is fixed by an assumed volume for each oxide, which the added thickness mostly repeats.", "note": "This is one small glass. Its step scatters from glass to glass by 0.6 to 1.2 V, depending on the layer, so only the mean of many is a prediction. A state's shares are of its weight inside VASP's PAW spheres, and another division would give other shares.", "zero_of_the_shifts": "The blank only adds HfO₂ to HfO₂, which should shift nothing, yet its vacuum step lies 0.26 ± 0.05 V from that of the stack with no layer, for an unknown cause. So the zero of these shifts is unsure by about that much, and those from the blank were mostly more negative than the measured ones.", "threshold_shift_of_all_cells_V": {"mean": -0.922, "standard_error": 0.08, "cells": 127, "mean_from_the_stack_with_no_layer": -0.654}, "r2SCAN": {"vacuum_step_hafnia_less_silica_eV": -0.415, "slab_gap_eV": 3.973, "highest_filled_state_shares": {"O": 0.95, "Si": 0.0, "Hf": 0.05, "Ba": 0.0, "Yb": 0.0}, "lowest_empty_state_shares": {"O": 0.47, "Si": 0.17, "Hf": 0.18, "Ba": 0.05, "Yb": 0.13}, "threshold_shift_V": -1.584, "largest_force_left_eV_per_angstrom": 0.154, "dopants": {"Ba": {"effective_coordination_number": 5.04, "oxygen_bond_angstrom": 2.704, "share_of_its_oxygens_on_Si": 0.21, "share_of_its_oxygens_on_Hf": 0.84}, "Yb": {"effective_coordination_number": 5.53, "oxygen_bond_angstrom": 2.198, "share_of_its_oxygens_on_Si": 0.35, "share_of_its_oxygens_on_Hf": 0.7}}, "Si_O_Si_bridges": 44, "oxygens_on_one_Si": 8, "O_O_bonds": 0}, "HSE06_on_that_structure": {"slab_gap_eV": 4.957}, "structure_from_the_learned_potentials": {"cell_angstrom": [10.5, 10.5, 29.0], "elements": "O O O O Si O O Si O O O Si O O Si O O Si O O O O O O O O O O Si O Si O Si O O Si O Si O O O O Si O Si O O Si O O Si Si Si O O Si O O O O O Si Si O Si Si O Si Si Si O O O O O O O O O O O Hf Hf O Hf Hf O O O O O O O O O O O O O Hf O Hf O Hf O O O Hf O O O O Hf O O O O O Hf O Hf O Hf Hf Hf Hf Hf Hf Hf Hf O O O Hf Hf O O Hf O O O Hf O Hf Ba O Ba Yb Yb O Ba O O O O Yb O Yb O O O Ba", "tags": "101111010100111100110011010010011000100010010101010101110000000101001001112111112221212111222121222222121211122211112212112111112122122222221112111111111111111111", "positions_angstrom": [[1.372, 1.826, 9.85], [8.316, 8.392, 5.279], [6.18, 1.572, 12.585], [2.561, 1.344, 12.393], [1.878, 2.338, 11.315], [8.228, 2.967, 11.796], [6.318, 6.711, 5.1], [4.377, 3.599, 10.071], [1.421, 1.264, 5.354], [4.592, 0.106, 10.433], [6.534, 1.057, 5.779], [5.37, 5.598, 5.792], [5.46, 7.81, 10.773], [4.389, 4.981, 9.294], [6.953, 8.443, 11.129], [0.497, 3.016, 11.956], [9.181, 1.003, 5.42], [1.27, 0.757, 8.651], [6.66, 9.376, 12.421], [5.718, 3.598, 11.073], [0.269, 9.429, 5.555], [5.67, 9.144, 5.587], [8.059, 7.358, 11.814], [3.371, 7.247, 9.258], [2.613, 5.385, 7.395], [9.655, 5.28, 11.967], [7.86, 4.992, 7.956], [8.038, 2.604, 7.137], [6.334, 1.606, 14.269], [3.978, 0.631, 5.555], [2.709, 4.539, 6.011], [9.095, 6.321, 9.675], [3.814, 7.575, 10.805], [3.137, 3.019, 6.308], [5.168, 0.045, 7.852], [8.206, 8.943, 8.179], [1.063, 9.794, 9.389], [0.126, 0.5, 5.938], [1.202, 4.577, 5.419], [2.591, 0.856, 7.724], [3.035, 3.463, 10.981], [9.595, 8.329, 7.6], [6.825, 8.054, 5.862], [3.569, 6.605, 12.118], [2.78, 1.459, 6.223], [4.548, 2.374, 9.032], [8.992, 4.563, 5.617], [9.454, 6.726, 11.185], [10.44, 6.802, 5.626], [6.747, 1.434, 9.937], [10.389, 5.257, 6.099], [1.104, 9.129, 10.883], [3.793, 6.082, 8.236], [0.549, 10.098, 11.989], [9.584, 3.737, 9.795], [6.797, 2.355, 11.272], [3.939, 5.173, 5.123], [8.042, 10.459, 7.614], [7.034, 8.044, 7.49], [0.086, 0.824, 7.55], [4.993, 6.322, 7.192], [9.786, 8.22, 5.985], [7.77, 4.099, 6.607], [7.788, 8.946, 9.788], [9.235, 4.966, 8.826], [5.263, 0.912, 9.254], [6.305, 4.276, 5.948], [5.329, 0.082, 6.229], [9.642, 3.727, 11.416], [7.97, 1.132, 6.502], [10.423, 5.112, 7.734], [2.726, 8.769, 11.132], [6.453, 3.094, 14.785], [4.152, 3.926, 20.281], [5.769, 7.121, 23.846], [7.75, 5.169, 19.07], [4.0, 6.476, 15.094], [9.348, 4.656, 17.196], [9.736, 0.144, 20.214], [6.449, 5.667, 16.07], [8.532, 1.87, 22.083], [1.812, 8.866, 23.472], [4.398, 0.118, 22.373], [6.183, 0.442, 17.716], [9.646, 3.62, 22.372], [4.196, 1.889, 19.153], [5.81, 5.364, 21.89], [9.943, 7.097, 17.785], [4.939, 0.802, 14.632], [5.792, 3.15, 18.642], [8.211, 7.116, 23.898], [2.959, 0.117, 23.896], [3.283, 5.368, 22.084], [1.09, 6.87, 14.802], [0.518, 7.119, 23.844], [4.396, 7.073, 20.287], [5.769, 3.617, 23.847], [0.562, 8.866, 21.887], [2.96, 3.617, 23.9], [1.811, 5.367, 23.472], [8.211, 0.117, 23.896], [7.064, 8.866, 23.473], [4.442, 0.104, 20.168], [1.812, 1.865, 23.472], [9.566, 7.047, 20.298], [0.56, 5.368, 21.886], [3.122, 9.266, 13.682], [1.388, 0.448, 17.112], [4.24, 5.635, 18.21], [3.282, 1.869, 22.083], [8.534, 8.867, 22.083], [8.531, 5.368, 22.082], [8.1, 6.276, 17.036], [1.286, 1.567, 15.449], [4.175, 8.711, 17.773], [2.298, 2.283, 19.424], [8.21, 3.619, 23.9], [5.81, 1.859, 21.89], [2.763, 7.36, 13.894], [0.559, 1.858, 21.888], [2.837, 5.612, 19.78], [1.766, 9.382, 15.866], [7.062, 1.866, 23.474], [3.371, 8.879, 19.603], [5.816, 4.97, 19.443], [10.492, 8.234, 15.975], [0.398, 1.833, 19.782], [9.836, 5.336, 19.258], [4.397, 3.619, 22.376], [4.902, 10.284, 16.489], [2.96, 7.117, 23.897], [5.81, 8.865, 21.89], [6.668, 7.309, 18.093], [9.648, 0.118, 22.371], [7.063, 5.367, 23.474], [3.282, 8.867, 22.083], [0.519, 3.619, 23.842], [4.398, 7.119, 22.373], [5.77, 0.118, 23.846], [0.519, 0.118, 23.844], [1.292, 4.942, 18.782], [5.115, 7.04, 16.768], [0.261, 7.683, 11.108], [9.648, 7.118, 22.371], [5.904, 5.194, 13.602], [0.032, 1.858, 17.838], [7.891, 2.406, 17.136], [4.335, 0.062, 12.487], [0.131, 8.721, 19.414], [7.52, 0.69, 14.859], [1.164, 4.031, 16.309], [8.565, 7.482, 15.506], [1.838, 10.08, 19.12], [10.269, 9.653, 17.46], [3.497, 1.033, 17.405], [7.762, 9.168, 14.35], [9.883, 9.493, 14.526], [1.25, 0.055, 13.944], [5.842, 8.657, 15.643], [1.937, 7.441, 19.662], [9.817, 3.496, 20.194], [7.094, 9.361, 19.644]]}, "structure_after_r2SCAN": {"cell_angstrom": [10.5, 10.5, 29.0], "elements": "O O O O Si O O Si O O O Si O O Si O O Si O O O O O O O O O O Si O Si O Si O O Si O Si O O O O Si O Si O O Si O O Si Si Si O O Si O O O O O Si Si O Si Si O Si Si Si O O O O O O O O O O O Hf Hf O Hf Hf O O O O O O O O O O O O O Hf O Hf O Hf O O O Hf O O O O Hf O O O O O Hf O Hf O Hf Hf Hf Hf Hf Hf Hf Hf O O O Hf Hf O O Hf O O O Hf O Hf Ba O Ba Yb Yb O Ba O O O O Yb O Yb O O O Ba", "tags": "101111010100111100110011010010011000100010010101010101110000000101001001112111112221212111222121222222121211122211112212112111112122122222221112111111111111111111", "positions_angstrom": [[1.359, 1.846, 9.822], [8.316, 8.392, 5.279], [6.228, 1.618, 12.494], [2.614, 1.402, 12.309], [1.9, 2.387, 11.26], [8.264, 2.977, 11.737], [6.318, 6.711, 5.1], [4.4, 3.629, 10.038], [1.421, 1.264, 5.354], [4.565, 0.142, 10.405], [6.534, 1.057, 5.779], [5.37, 5.598, 5.792], [5.447, 7.856, 10.698], [4.412, 5.032, 9.304], [6.932, 8.474, 11.082], [0.534, 3.06, 11.934], [9.181, 1.003, 5.42], [1.27, 0.757, 8.651], [6.628, 9.438, 12.341], [5.757, 3.645, 11.001], [0.269, 9.429, 5.555], [5.67, 9.144, 5.587], [7.99, 7.35, 11.77], [3.362, 7.298, 9.183], [2.613, 5.385, 7.395], [9.644, 5.304, 11.959], [7.86, 4.992, 7.956], [8.038, 2.604, 7.137], [6.318, 1.867, 14.164], [3.978, 0.631, 5.555], [2.709, 4.539, 6.011], [9.09, 6.325, 9.664], [3.803, 7.599, 10.729], [3.137, 3.019, 6.308], [5.168, 0.045, 7.852], [8.206, 8.943, 8.179], [1.086, 9.768, 9.32], [0.126, 0.5, 5.938], [1.202, 4.577, 5.419], [2.591, 0.856, 7.724], [3.037, 3.519, 10.91], [9.595, 8.329, 7.6], [6.825, 8.054, 5.862], [3.6, 6.593, 12.007], [2.78, 1.459, 6.223], [4.55, 2.408, 8.988], [8.992, 4.563, 5.617], [9.416, 6.747, 11.177], [10.44, 6.802, 5.626], [6.75, 1.46, 9.874], [10.389, 5.257, 6.099], [1.071, 9.146, 10.829], [3.793, 6.082, 8.236], [0.534, 10.202, 11.852], [9.629, 3.751, 9.781], [6.832, 2.401, 11.197], [3.939, 5.173, 5.123], [8.042, 10.459, 7.614], [7.034, 8.044, 7.49], [0.086, 0.824, 7.55], [4.993, 6.322, 7.192], [9.786, 8.22, 5.985], [7.77, 4.099, 6.607], [7.81, 8.966, 9.775], [9.235, 4.966, 8.826], [5.255, 0.94, 9.232], [6.305, 4.276, 5.948], [5.329, 0.082, 6.229], [9.669, 3.751, 11.401], [7.97, 1.132, 6.502], [10.423, 5.112, 7.734], [2.657, 8.717, 11.12], [6.443, 3.39, 14.525], [4.245, 4.326, 19.971], [5.842, 7.506, 23.526], [7.852, 5.418, 18.8], [3.972, 6.732, 14.895], [9.387, 4.96, 16.868], [9.816, 0.536, 19.927], [6.463, 6.032, 15.766], [8.605, 2.254, 21.764], [1.885, 9.251, 23.152], [4.471, 0.503, 22.053], [6.134, 0.84, 17.632], [9.719, 4.004, 22.053], [4.308, 2.275, 18.842], [5.883, 5.749, 21.57], [9.896, 7.41, 17.55], [4.91, 1.07, 14.504], [5.804, 3.607, 18.251], [8.284, 7.5, 23.578], [3.032, 0.502, 23.577], [3.356, 5.753, 21.764], [1.066, 7.124, 14.635], [0.592, 7.504, 23.524], [4.449, 7.434, 19.977], [5.842, 4.002, 23.528], [0.634, 9.25, 21.567], [3.033, 4.002, 23.58], [1.884, 5.752, 23.152], [8.284, 0.501, 23.576], [7.137, 9.251, 23.153], [4.462, 0.475, 19.886], [1.885, 2.25, 23.152], [9.596, 7.426, 20.012], [0.633, 5.753, 21.566], [3.173, 9.385, 13.575], [1.419, 0.749, 16.872], [4.177, 5.99, 17.884], [3.356, 2.253, 21.764], [8.607, 9.251, 21.763], [8.604, 5.753, 21.762], [8.113, 6.504, 16.8], [1.316, 1.808, 15.184], [4.219, 9.027, 17.544], [2.408, 2.672, 19.115], [8.283, 4.004, 23.58], [5.883, 2.244, 21.57], [2.716, 7.514, 13.678], [0.632, 2.243, 21.568], [2.879, 5.968, 19.474], [1.752, 9.647, 15.681], [7.135, 2.25, 23.154], [3.408, 9.245, 19.369], [5.874, 5.424, 19.112], [10.48, 8.515, 15.802], [0.52, 2.203, 19.502], [9.895, 5.701, 19.008], [4.47, 4.003, 22.056], [4.94, 10.598, 16.362], [3.033, 7.502, 23.578], [5.884, 9.25, 21.57], [6.558, 7.344, 17.983], [9.721, 0.503, 22.051], [7.136, 5.752, 23.154], [3.356, 9.252, 21.763], [0.592, 4.004, 23.522], [4.471, 7.504, 22.053], [5.843, 0.503, 23.526], [0.592, 0.502, 23.524], [1.324, 5.336, 18.476], [5.093, 7.319, 16.514], [0.2, 7.728, 11.102], [9.721, 7.503, 22.051], [5.922, 5.505, 13.364], [0.135, 2.215, 17.571], [7.977, 2.706, 17.025], [4.42, 0.162, 12.473], [0.181, 9.097, 19.176], [7.471, 0.961, 14.83], [1.218, 4.308, 16.049], [8.573, 7.775, 15.32], [1.883, 10.444, 18.859], [10.274, 9.982, 17.231], [3.521, 1.358, 17.138], [7.776, 9.443, 14.242], [9.875, 9.779, 14.357], [1.266, 0.237, 13.787], [5.909, 8.969, 15.513], [1.986, 7.807, 19.384], [9.933, 3.855, 19.9], [7.145, 9.586, 19.357]]}, "run_times": ["melt and quench of 2 cells with the learned potential PET-MAD, 64 runs (162 atoms): 2,030 to 5,521 s each on 4 vCPUs (AMD EPYC, Intel Xeon).", "r²SCAN relaxation in VASP, 128 runs (162 atoms): 865 to 6,816 s each on 16 vCPUs (AMD EPYC, Intel Xeon).", "HSE06 single point in VASP, 4 runs (162 atoms): 1,138 to 2,024 s each on 16 vCPUs (AMD EPYC, Intel Xeon)."]}